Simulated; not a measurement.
{"formula": "Zn2Ga3Al4", "space_group": "C2/m", "property": "plasma frequency and Fermi velocity", "method": {"name": "r²SCAN", "program": "The DFT code and BoltzTraP2 26.3.1", "known_error": "In our tests on 28 metals, its plasma frequencies missed the measured ones by 13% in the median and were mostly too high, most of all in the magnets Fe and FeSn, at 1.7 and 2.6 times the measured."}, "notes": ["BoltzTraP2 interpolated the bands from 10112 irreducible k-points. The sums over the Fermi surface are at 300 K, without spin–orbit coupling. The plasma frequency is Drude's, unscreened. All electrons are taken to have one mean free path λ, which isn't calculated. Correlations that make electrons heavier are left out."], "caution": "Some of these results are doubtful; see the notes after them.", "values": {"plasma_frequency_eV": 10.4, "rms_fermi_velocity_1e5_m_per_s": 14.0, "resistivity_times_mean_free_path_1e-16_ohm_m2": 6.72, "lowest_plasma_frequency_eV": 10.09, "highest_plasma_frequency_eV": 10.84, "resistivity_times_mean_free_path_along_best_axis_1e-16_ohm_m2": 6.18, "resistivity_times_mean_free_path_along_worst_axis_1e-16_ohm_m2": 7.1}, "structure": {"cell": {"a": 12.091, "b": 4.012, "c": 6.296, "beta": 109.32}, "sites": [["Zn", "4i", 0.3302, 0, 1.0003], ["Ga", "2a", 0, 0, 0], ["Ga", "4i", 0.1153, 0, 0.6669], ["Al", "4i", 0.2212, 0, 0.3294], ["Al", "4i", 0.4462, 0, 0.6724]], "relaxed_in": "r²SCAN", "starting_structure": "a calculated one from the Alexandria database"}, "ground_state": {"method": "r²SCAN", "program": "dft", "energy_above_hull_meV_per_atom": 80, "magnetic_order": "none"}, "notes_on_the_results": {"notes": ["The plasma frequency is 10.84 eV along b, 10.26 at 3° from the normal to the bc plane and 10.09 at 3° from c, with a root mean square of 10.40. On their own k-mesh, these sums have 0.34 states per eV and atom at the Fermi level.", "The resistivity times λ is 6.18 × 10⁻¹⁶ Ω m² along b, 6.97 at 8° from the normal to the bc plane and 7.10 at 8° from c, with a harmonic mean of 6.72.", "These figures aren't quite converged: between the two densest k-meshes that were used, the lowest, the middle and the highest plasma frequency differ by 0.32, 0.29 and 0.45 eV, and their root mean square by 3%."]}, "run_times": {"this_property": ["r²SCAN single point with band energies, 15 runs (9 atoms, 360 k-points): from 9 s (bands at 153 k-points) to 31 s (bands at 1,685 k-points) on 16 vCPUs (AMD EPYC), summing to 4.6 min.", "BoltzTraP2, band interpolation and Boltzmann transport, 3 runs (9 atoms, 7 bands): from 13 s (153 irreducible k-points) to 29 s (1,171 irreducible k-points) on 4 vCPUs (AMD EPYC), summing to 56 s.", "BoltzTraP2, band interpolation and Boltzmann transport, 2 runs (9 atoms, 7 bands): 1.9 min (3,416 irreducible k-points) and 5.2 min (10,112 irreducible k-points) on 32 vCPUs (AMD EPYC).", "Together these used 5.1 vCPU-hours."]}}